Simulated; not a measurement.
{"formula": "Ba4ZnIn", "space_group": "P4/mmm", "property": "orbital make-up of the electronic states", "method": {"name": "r²SCAN+rVV10, with Löwdin's projections of the states", "program": "our DFT code", "known_error": "In our tests on 61 crystals, our DFT code and VASP agreed within 0.05 eV on a centre and 1 point on a share nine times in ten, but another choice of orbitals often changes a share by 10 to 60% of itself, and typically moves a centre by 0.1 eV, or by 0.3 for an early metal's d and 0.7 for a metal's p."}, "notes": ["Our DFT code projects the states on free atoms' orbitals, made orthogonal by Löwdin's method, and our own script averages over energy, so counts and shares are approximate."], "caution": "The crystal's structure or ground state is in some doubt; see the notes after the results.", "structure": {"cell": {"a": 4.175, "c": 15.445}, "sites": [["Ba", "2g", 0, 0, 0.3675], ["Ba", "2h", 0.5, 0.5, 0.122], ["Zn", "1a", 0, 0, 0], ["In", "1d", 0.5, 0.5, 0.5]], "relaxed_in": "r²SCAN+rVV10", "starting_structure": "a calculated one from the Alexandria database"}, "values": {"filled_shells": null, "shares_at_the_fermi_level_percent": null}, "ground_state": {"method": "r²SCAN+rVV10", "program": "our DFT code", "energy_above_hull_meV_per_atom": 25, "magnetic_order": "ferromagnetic", "kind_of_order_is_decided_in_this_method": false}, "notes_on_the_results": {"notes": ["A run for this analysis departs from the ground state's: a moment differs by 0.21 μB. So one of the two isn't converged, or they are in different states. For that reason its figures, which follow, don't count as the crystal's values. Filled states per atom, of the shells that this analysis covers, with their centre, and in brackets their mean energies around the 10% and the 90% mark: Ba 5p, 6.0 electrons at −14.35 eV (−14.69 to −14.10); Zn 3d, 10.0 electrons at −7.12 eV (−7.16 to −7.08); In 5s, 1.7 electrons at −5.02 eV (−5.67 to −3.15); In 5p, 3.0 electrons at −0.99 eV (−4.57 to −0.23). Energies are from the Fermi level, and states are counted down to −17 eV. A shell may have gaps between its marks, and a little weight in a distant band can pull either one far out.", "A run for this analysis departs from the ground state's: a moment differs by 0.21 μB. So one of the two isn't converged, or they are in different states. For that reason its figures, which follow, don't count as the crystal's values. States at the Fermi level, per eV and per atom of each element: Ba 5d 0.587, Zn 3d 0.005, In 5s 0.039 and In 5p 0.551. So the states there are 64% Ba 5d, 1% In 5s, 15% In 5p and 20% in other orbitals. The d shell of Ba is wide enough to take in part of its neighbours' states, so its share can be too high. All the states, of both spins, per eV and atom: 0.612 at the Fermi level. Below it they average 0.909 over 0.3 eV and 0.900 over 1.5 eV, and above it 0.648 and 1.152. Within 1.5 eV of the Fermi level, and averaged over about 0.1 eV, that density is highest (1.72) at +1.40 eV. It is lowest (0.50) at the lower end of that range.", "The remaining notes are on the crystal's structure and ground state.", "The magnetic order is undecided, since the lowest states are too close to rank with confidence. DFT often gives a metal weak moments that the real one lacks, so this one's may not be real."]}, "run_times": {"this_property": ["Our DFT code, r²SCAN+rVV10 single point with density of states, 8 runs (6 atoms, 1,280-point k-mesh for the density of states, spin-polarised): from 41 s (243 k-points) to 79 s (676 k-points) on 16 vCPUs (AMD EPYC), summing to 8.0 min.", "Of these, the runs added for the analysis of the shells (methods run: r²SCAN+rVV10) used 65 vCPU-minutes.", "Of these, the runs added for the analysis of the Fermi level (methods run: r²SCAN+rVV10) used 63 vCPU-minutes.", "A calculation may also rest on runs that weren't added for it."]}}